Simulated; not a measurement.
{"formula": "Cu4Au4Sn", "space_group": "I4/m", "property": "Mössbauer parameters", "of": {"nucleus": "197Au"}, "method": {"name": "r²SCAN", "program": "dft", "known_error": "Those of linear gold(I) were 11 to 38% too small, and those of square-planar gold(III) up to 1.9 mm/s off, most of all where the measured one is near zero."}, "notes": ["Spin–orbit coupling is left out, which can move the gradients at and beside Au and Sn. In our tests it moved some heavy elements' by next to nothing, and Bi's in Bi₂Se₃ by over half.", "Where the asymmetry is near 1, the signs and Vzz's axis say little."], "structure": {"cell": {"a": 8.054, "c": 4.382}, "sites": [["Cu", "8h", 0.0424, 0.36, 0], ["Au", "8h", 0.2863, 0.636, 0], ["Sn", "2a", 0, 0, 0]], "relaxed_in": "r²SCAN", "starting_structure": "a calculated one from the Alexandria database"}, "values": {"sites": {"Au": {"isomer_shift_mm_per_s": null, "quadrupole_splitting_mm_per_s": -0.71, "Vzz_1e21_V_per_m2": -5.88, "asymmetry": 0.96, "Vzz_axis": "at right angles to c"}}}, "ground_state": {"method": "r²SCAN", "program": "dft", "energy_above_hull_meV_per_atom": 86, "magnetic_order": "none"}, "notes_on_the_results": {"notes": ["The parameters are for atoms at rest. Velocities are for the γ ray of 77.3 keV. The splitting has the sign of eQVzz, for the ground level's tabulated quadrupole moment Q of +547 mb (Stone, IAEA, INDC(NDS)-0833, 2021).", "At Au the isomer shift comes out as +1.80 mm/s.", "By Löwdin's projections in the DFT code, Au's d orbitals hold 9.73 electrons, and dxy + dx²−y² − (dxz + dyz)/2 − dz² is −0.01, with z along the axis of Vzz. These counts move charge from anions to cations, so they compare only between sites with like neighbours, and to about 0.03 electron. A positive imbalance makes Vzz more positive, but uneven p orbitals, which aren't counted, often outweigh it.", "The isomer shift is against a source in Pt, from the density at the nucleus by a straight line that is fitted to the measured shifts of 12 sites. It misses those by nearly a fifth of their range, so the shift isn't given as a value."]}, "run_times": {"this_property": ["r²SCAN single point with electric field gradients (9 atoms, 2,880 k-points): 30 s on 16 vCPUs (Intel Xeon).", "r²SCAN single point with electric field gradients on a coarser k-mesh as a check (9 atoms, 1,296 k-points): 36 s on 4 vCPUs (Intel Xeon).", "r²SCAN single point (9 atoms, 648 k-points): 71 s on 4 vCPUs (Intel Xeon).", "Together these used 15 vCPU-minutes."]}}